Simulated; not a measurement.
{"material": "amorphous Si₄₅B₃₂Al₂₃ oxide", "nominal_atomic_percent": {"Al": 8.44, "B": 11.74, "O": 63.3, "Si": 16.51}, "how_its_cells_were_made": "The learned potential PET-MAD-S 1.6 cooled 6 melts of about 99 atoms (starting temperature 3900 to 4500 K) at 110 to 120 K/ps, with its pressure corrected to DFT's, to 45% of their starting temperature, and then to 300 K in a few ps. VASP, in r²SCAN+rVV10 without spin, then relaxed each glass's atoms and volume at 0 K. Springs kept the hot anions from pairing. So fast a quench leaves more disorder than a real glass has, and the composition may really crystallise or unmix.", "caution": "Some of these results are doubtful; see the notes after them.", "cell": "Number 5 of 6. One cell's values scatter about the glass's.", "atoms_in_the_cell": {"Al": 9, "B": 11, "O": 62, "Si": 16}, "structure": {"method": "A learned potential's quench, last relaxed in r²SCAN+rVV10 by our DFT code.", "cubic_cell_side_angstrom": 11.264, "positions_angstrom": {"Al": [[4.0, 0.44, 3.23], [3.23, 1.25, 6.23], [1.4, 0.39, 3.77], [10.36, 0.2, 7.81], [2.23, 3.88, 4.93], [6.07, 2.0, 8.94], [2.11, 4.32, 8.98], [4.99, 11.04, 8.25], [10.88, 4.84, 5.0]], "B": [[10.03, 4.82, 0.6], [7.11, 3.84, 6.87], [7.51, 7.68, 6.11], [5.23, 6.45, 5.8], [0.69, 9.2, 7.3], [7.72, 10.83, 8.98], [2.38, 2.43, 2.3], [4.15, 0.94, 10.81], [1.15, 1.61, 8.28], [4.18, 8.34, 4.5], [7.08, 7.55, 1.76]], "O": [[10.18, 6.12, 0.15], [10.71, 5.36, 3.34], [6.54, 6.77, 5.77], [4.57, 1.1, 9.48], [1.75, 5.42, 1.88], [8.01, 1.79, 3.73], [11.1, 4.0, 0.7], [0.64, 3.42, 5.65], [1.97, 4.91, 10.59], [3.2, 7.43, 9.45], [6.73, 0.42, 8.42], [7.79, 4.49, 3.35], [7.2, 9.95, 9.9], [2.56, 3.12, 3.45], [10.1, 1.43, 6.6], [1.68, 5.77, 8.06], [11.04, 9.97, 6.97], [8.33, 7.34, 7.15], [0.08, 1.35, 4.2], [0.3, 0.74, 8.89], [0.82, 7.57, 2.96], [7.17, 3.41, 5.61], [3.8, 4.0, 8.58], [3.5, 3.15, 6.04], [3.07, 8.57, 3.8], [2.44, 1.03, 2.4], [7.01, 6.22, 1.48], [9.68, 3.35, 4.84], [6.08, 7.62, 9.77], [4.69, 1.76, 0.5], [6.29, 3.69, 1.38], [7.24, 10.59, 3.46], [7.28, 8.45, 0.76], [6.84, 2.49, 10.37], [8.96, 10.88, 8.59], [10.06, 5.68, 6.22], [4.23, 7.15, 5.21], [7.89, 4.69, 7.52], [2.14, 2.95, 1.09], [5.2, 9.25, 4.55], [1.56, 5.49, 4.6], [9.77, 5.84, 8.82], [6.93, 7.96, 3.05], [5.44, 1.31, 3.55], [7.66, 8.84, 5.41], [1.61, 8.38, 7.6], [2.94, 0.43, 4.7], [2.22, 9.2, 1.36], [4.88, 5.29, 6.43], [0.93, 10.06, 3.5], [4.4, 10.44, 2.13], [1.79, 1.14, 7.13], [4.43, 8.88, 11.25], [5.97, 3.24, 7.59], [8.8, 4.33, 0.93], [8.89, 7.93, 10.02], [0.37, 7.51, 9.67], [4.58, 9.45, 8.6], [1.28, 2.88, 8.69], [7.03, 1.12, 1.43], [4.67, 0.7, 6.88], [3.3, 11.19, 11.09]], "Si": [[4.45, 3.95, 7.17], [1.43, 4.35, 0.7], [10.14, 6.89, 10.0], [9.03, 5.88, 7.4], [10.79, 2.19, 5.41], [1.73, 7.17, 8.81], [1.76, 8.86, 2.88], [6.88, 0.85, 3.03], [6.76, 9.19, 4.08], [4.56, 8.32, 9.74], [0.92, 5.98, 3.12], [3.57, 9.94, 0.86], [7.48, 4.71, 1.77], [6.26, 2.28, 0.59], [8.13, 3.26, 4.32], [7.39, 8.42, 10.41]]}}, "density": {"method": "The volume that VASP's r²SCAN+rVV10 gave after the learned potential's quench.", "known_error": "It was 4% from the measured density (root mean square) in 45 oxide glasses and dense films.", "g_per_cm3": 2.09}, "thermal_conductivity": {"method": "Calculated by the harmonic theory of Allen and Feldman, in r²SCAN+rVV10 without spin, by our plane-wave PAW DFT code. That relaxed the cell's atoms again at its volume, to 0.003 eV/Å, and found its force constants by perturbation theory, at 500 eV and Γ. They were interpolated to 4×4×4 wavevectors, with the long-ranged forces of the Born charges. A mode's diffusivity sums its couplings to the others by the heat flux, and we gave that sum's delta function a Gaussian's standard deviation of 1.7 meV, which is four spacings of the lower half of the modes. The modes have Bose–Einstein statistics, and the structure is frozen at every temperature. Anharmonicity, the long free paths of sound waves, any electrons' heat and a film's interfaces are left out.", "known_error": "It usually reads low, and it failed its check on films. For about 55 bulk oxide glasses at room temperature, it gave a median 0.8 of the measured value, and 0.65 to 1.1 for eight in ten. About a quarter of those were measured as diffusivities, which we multiplied by our own heat capacities. For 19 oxide and nitride films the median was 0.8 too, but that range was 0.5 to 1.6, and it predicted the changes between one laboratory's films no better than assuming none. In–Zn and In–Ga–Zn oxides read 0.45 to 0.75, and no oxide of Hf or Zr could be checked. Other temperatures are nearly unchecked, and the cold values can be much lower still, as Si₃N₄'s was at 100 K.", "at_300_k_w_per_m_k": 0.726, "along_x_y_and_z_at_300_k_w_per_m_k": [0.686, 0.815, 0.677], "by_temperature_w_per_m_k": {"100 K": 0.368, "150 K": 0.503, "200 K": 0.6, "250 K": 0.672, "300 K": 0.726, "400 K": 0.8, "500 K": 0.847, "600 K": 0.878}}, "dielectric_response": {"method": "Perturbation theory in r²SCAN+rVV10 by our DFT code, on a shifted 2×2×2 mesh, with the ions' part from the harmonic modes at Γ. One soft mode can dominate that part in a cell.", "known_error": "These weren't themselves checked against measurements. In 356 oxide cells both constants were a median 2% above those of a method in VASP, whose static constant erred by about 25% against measured oxides. That one was 1.6 to 1.8 times too high for five of nine films with much La or Zr, and only 0.4 to 0.6 of the four highest measured constants, those of Nb₂O₅, SrTa₂O₆, LaLuO₃ and a bismuth borate.", "electronic_dielectric_constant": 2.15, "static_dielectric_constant": 4.04, "mean_born_charges_e": {"Al": 2.58, "B": 2.17, "O": -1.59, "Si": 3.21}}, "notes_on_the_results": {"caution": ["In this cell, as last relaxed in r²SCAN+rVV10 by our DFT code, boron has only two neighbours within 2 Å at 1 of 11 sites. The learned potential's fast quench often leaves such atoms, which a real glass needn't have. In r²SCAN+rVV10, cells with them typically have a harmonic mode at 1,800 to 2,100 cm⁻¹, which cells without them lack."]}, "run_times": ["r²SCAN+rVV10 relaxation, perturbation theory with a field and Allen–Feldman sums in our DFT code (98 atoms): 432 s on 16 vCPUs (AMD EPYC)."]}